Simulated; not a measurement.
{"formula": "ZrRh2Si2", "space_group": "I4/mmm", "property": "electric field gradients and quadrupole couplings", "method": {"name": "r²SCAN", "program": "dft", "known_error": "In our tests on 74 crystals, 83 quadrupole couplings of various elements lay typically 10% from the measured ones, and within 25% four times in five, though small ones can be far off."}, "notes": ["The gradients are for atoms at rest. Vzz is the tensor's principal value of largest size. A coupling is the size of eQVzz/h, for the isotope's tabulated quadrupole moment Q (Stone, IAEA, INDC(NDS)-0833, 2021)."], "caution": "Some of these results are doubtful; see the notes after them.", "values": {"sites": {"Zr": {"Vzz_1e21_V_per_m2": -1.95, "asymmetry": 0.0, "Vzz_axis": "along c", "isotope": "91Zr", "quadrupole_coupling_size_MHz": 8.3, "highest_NQR_line_MHz": 2.49}, "Rh": {"Vzz_1e21_V_per_m2": 2.19, "asymmetry": 0.0}, "Si": {"Vzz_1e21_V_per_m2": 0.13, "asymmetry": 0.0}}}, "structure": {"cell": {"a": 3.921, "c": 9.9}, "sites": [["Zr", "2a", 0, 0, 0], ["Rh", "4d", 0, 0.5, 0.25], ["Si", "4e", 0, 0, 0.383]], "relaxed_in": "r²SCAN", "starting_structure": "a calculated one, made by putting other elements into a structure from the Materials Project or the Crystallography Open Database and relaxing it with the learned potential PET-OMat"}, "ground_state": {"method": "r²SCAN", "program": "dft", "energy_above_hull_meV_per_atom": 0, "magnetic_order": "none"}, "notes_on_the_results": {"notes": ["At Rh and Si, a coarser mesh of k-points may change the gradient by up to a quarter, or by 0.04 × 10²¹ V/m² where it is small."]}, "run_times": {"this_property": ["r²SCAN single point with electric field gradients, 2 runs (5 atoms): 12 s (3,087 k-points) and 16 s (5,400 k-points) on 4 vCPUs (AMD EPYC)."]}}